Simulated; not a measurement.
{"formula": "C12H12BrPS", "space_group": "P-1", "property": "electric field gradients and quadrupole couplings", "method": {"name": "r²SCAN+rVV10", "program": "dft", "known_error": "In our tests on 74 crystals, 83 quadrupole couplings of various elements lay typically 10% from the measured ones, and within 25% four times in five, though small ones can be far off."}, "notes": ["The gradients are for atoms at rest. Vzz is the tensor's principal value of largest size. A coupling is the size of eQVzz/h, for the isotope's tabulated quadrupole moment Q (Stone, IAEA, INDC(NDS)-0833, 2021). A site's number counts its element's sites in the structure's order.", "Our tests had no ²H. Where water or a CH₃, NH₃ or NH₄ group turns, a measured coupling is an average, and can be far smaller.", "The remaining notes are on the crystal's structure and ground state.", "In a crystal of molecules, the gap in r²SCAN+rVV10 was typically 35 to 45% narrower than by G₀W₀ in our tests."], "caution": "Some of these results are doubtful; see the notes after them.", "structure": {"cell": {"a": 7.362, "b": 7.484, "c": 11.861, "alpha": 94.87, "beta": 98.17, "gamma": 110.43}, "sites": [["C", "2i", 0.0181, 0.2274, -0.0174], ["C", "2i", 0.0589, 0.6967, 0.933], ["C", "2i", 0.0653, 0.4236, 0.1641], ["C", "2i", 0.1538, 0.7823, 0.5369], ["C", "2i", 0.22, 0.2716, -0.005], ["C", "2i", 0.2381, 0.0704, 0.3694], ["C", "2i", 0.258, 0.7578, 0.4416], ["C", "2i", 0.2688, 0.4683, 0.1764], ["C", "2i", 0.3033, 0.904, 0.3608], ["C", "2i", 0.3186, 0.6096, 0.4205], ["C", "2i", 0.3459, 0.3922, 0.0919], ["C", "2i", 0.404, 0.8617, 0.2829], ["H", "2i", 0.0046, 0.4843, 0.2289], ["H", "2i", 0.0043, 0.7719, 0.5014], ["H", "2i", 0.0796, 0.8664, 0.0931], ["H", "2i", 0.077, 0.0193, 0.3455], ["H", "2i", 0.1457, 0.6725, 0.5928], ["H", "2i", 0.2776, 0.1456, 0.4576], ["H", "2i", 0.2162, 0.7276, 0.9444], ["H", "2i", 0.2273, 0.9248, 0.5884], ["H", "2i", 0.2794, 0.2131, 0.9288], ["H", "2i", 0.3018, 0.4942, 0.4722], ["H", "2i", 0.3022, 0.1719, 0.3122], ["H", "2i", 0.504, 0.4282, 0.103], ["P", "2i", 0.4358, 0.6355, 0.298], ["S", "2i", 0.2923, 0.3541, 0.6858], ["Br", "2i", 0.5031, 1.0066, 0.1696]], "relaxed_in": "r²SCAN+rVV10", "starting_structure": "a measured one from the Crystallography Open Database"}, "values": {"sites": {"C1": {"Vzz_1e21_V_per_m2": 3.39, "asymmetry": 0.09}, "C2": {"Vzz_1e21_V_per_m2": 2.9, "asymmetry": 0.16}, "C3": {"Vzz_1e21_V_per_m2": 2.98, "asymmetry": 0.15}, "C4": {"Vzz_1e21_V_per_m2": 0.92, "asymmetry": 0.37}, "C5": {"Vzz_1e21_V_per_m2": 3.11, "asymmetry": 0.06}, "C6": {"Vzz_1e21_V_per_m2": 0.99, "asymmetry": 0.45}, "C7": {"Vzz_1e21_V_per_m2": 3.52, "asymmetry": 0.47}, "C8": {"Vzz_1e21_V_per_m2": -1.84, "asymmetry": 0.93}, "C9": {"Vzz_1e21_V_per_m2": 2.94, "asymmetry": 0.32}, "C10": {"Vzz_1e21_V_per_m2": -1.45, "asymmetry": 0.78}, "C11": {"Vzz_1e21_V_per_m2": 3.24, "asymmetry": 0.14}, "C12": {"Vzz_1e21_V_per_m2": 3.11, "asymmetry": 0.74}, "H1": {"Vzz_1e21_V_per_m2": 2.84, "asymmetry": 0.06, "isotope": "2H", "quadrupole_coupling_size_MHz": 0.196, "highest_NQR_line_MHz": 0.15}, "H2": {"Vzz_1e21_V_per_m2": 2.71, "asymmetry": 0.03, "isotope": "2H", "quadrupole_coupling_size_MHz": 0.187, "highest_NQR_line_MHz": 0.142}, "H3": {"Vzz_1e21_V_per_m2": 2.89, "asymmetry": 0.05, "isotope": "2H", "quadrupole_coupling_size_MHz": 0.2, "highest_NQR_line_MHz": 0.152}, "H4": {"Vzz_1e21_V_per_m2": 2.7, "asymmetry": 0.03, "isotope": "2H", "quadrupole_coupling_size_MHz": 0.187, "highest_NQR_line_MHz": 0.142}, "H5": {"Vzz_1e21_V_per_m2": 2.8, "asymmetry": 0.04, "isotope": "2H", "quadrupole_coupling_size_MHz": 0.193, "highest_NQR_line_MHz": 0.147}, "H6": {"Vzz_1e21_V_per_m2": 2.7, "asymmetry": 0.04, "isotope": "2H", "quadrupole_coupling_size_MHz": 0.187, "highest_NQR_line_MHz": 0.142}, "H7": {"Vzz_1e21_V_per_m2": 2.92, "asymmetry": 0.05, "isotope": "2H", "quadrupole_coupling_size_MHz": 0.202, "highest_NQR_line_MHz": 0.154}, "H8": {"Vzz_1e21_V_per_m2": 2.74, "asymmetry": 0.04, "isotope": "2H", "quadrupole_coupling_size_MHz": 0.189, "highest_NQR_line_MHz": 0.144}, "H9": {"Vzz_1e21_V_per_m2": 2.85, "asymmetry": 0.06, "isotope": "2H", "quadrupole_coupling_size_MHz": 0.197, "highest_NQR_line_MHz": 0.151}, "H10": {"Vzz_1e21_V_per_m2": 2.87, "asymmetry": 0.06, "isotope": "2H", "quadrupole_coupling_size_MHz": 0.198, "highest_NQR_line_MHz": 0.152}, "H11": {"Vzz_1e21_V_per_m2": 2.78, "asymmetry": 0.04, "isotope": "2H", "quadrupole_coupling_size_MHz": 0.192, "highest_NQR_line_MHz": 0.146}, "H12": {"Vzz_1e21_V_per_m2": 2.82, "asymmetry": 0.05, "isotope": "2H", "quadrupole_coupling_size_MHz": 0.195, "highest_NQR_line_MHz": 0.149}, "P": {"Vzz_1e21_V_per_m2": 2.39, "asymmetry": 0.7}, "S": {"Vzz_1e21_V_per_m2": 19.6, "asymmetry": 0.03, "isotope": "33S", "quadrupole_coupling_size_MHz": 32.8, "highest_NQR_line_MHz": 16.4}, "Br": {"Vzz_1e21_V_per_m2": 75.6, "asymmetry": 0.11, "Vzz_axis": "towards a neighbouring C", "isotope": "79Br", "quadrupole_coupling_size_MHz": 564, "highest_NQR_line_MHz": 283}}}, "ground_state": {"method": "r²SCAN+rVV10", "program": "dft", "energy_above_hull_meV_per_atom": 179, "magnetic_order": "none"}, "notes_on_the_results": {"notes": ["By Löwdin's projections, Br's p orbital along the axis of Vzz holds 1.19 electrons, and the two across it 1.93 each on average. These counts move charge from anions to cations, so they compare only between sites with like neighbours, and to about 0.03 electron. In our tests such counts followed large changes of a gradient, but not always those of about 10%.", "Where the asymmetry is near 1, Vzz's sign and axis say little.", "The remaining notes are on the crystal's structure and ground state.", "Its volume ends 6% smaller than in the measured structure from which it began. The calculation leaves out thermal and zero-point expansion."]}, "run_times": {"this_property": ["r²SCAN+rVV10 single point with electric field gradients (54 atoms, 75 k-points): 23 s on 16 vCPUs (AMD EPYC).", "r²SCAN+rVV10 single point (54 atoms, 75 k-points): 33 s on 16 vCPUs (AMD EPYC).", "Together these used 15 vCPU-minutes."]}}